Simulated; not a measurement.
{"formula": "Ba2SrB2S6", "space_group": "C2/m", "property": "band gap under pressure", "method": {"name": "r²SCAN+rVV10, from cells of slightly less and more volume with the shape and atoms relaxed, at 0 K", "program": "dft", "known_error": "In our tests of r²SCAN on nine mostly stiff crystals without moments, the gap's dE/d ln V was on average 1.0 eV from the measured one and its dE/dP 7 meV per GPa, though a soft crystal's error per GPa can be many times that."}, "notes": ["The remaining notes are on the crystal's structure and ground state.", "The gap in r²SCAN+rVV10 is typically 20 to 30% too narrow, by our tests."], "caution": "Some of these results are doubtful; see the notes after them.", "structure": {"cell": {"a": 11.586, "b": 6.607, "c": 8.143, "beta": 118.77}, "sites": [["Ba", "4i", 0.2062, 0, 0.703], ["Sr", "2a", 0, 0, 0], ["B", "4i", 0.4599, 0, 0.2601], ["S", "4i", 0.2818, 0, 0.1521], ["S", "8j", 0.0513, 0.2636, 0.3135]], "relaxed_in": "r²SCAN+rVV10", "starting_structure": "a calculated one from the Alexandria database"}, "values": {"gap_slope_with_pressure_meV_per_GPa": -12.3, "gap_slope_with_log_volume_eV": 0.52, "least_direct_gap_slope_with_log_volume_eV": 0.2, "hydrostatic_bulk_modulus_GPa": 41.9}, "ground_state": {"method": "r²SCAN+rVV10", "program": "dft", "energy_above_hull_meV_per_atom": 43, "band_gap_eV": 2.43, "magnetic_order": "none"}, "notes_on_the_results": {"notes": ["With 2% less and more volume (steps of 0.02 in ln V), and the shape and atoms relaxed, the pressure changes by +0.88 and −0.80 GPa, which is a bulk modulus of 41.9 GPa. Each 1% of volume changes a by 0.24%, b by 0.21% and c by 0.49%, and the angles too.", "The r²SCAN+rVV10 gap changes by −11 meV when squeezed and by +9 meV when stretched, so dE/d ln V is 0.52 eV and dE/dP is −12.3 meV per GPa.", "The least direct gap changes by −5 meV when squeezed and by +3 meV when stretched, so its dE/d ln V is 0.20 eV and its dE/dP is −4.9 meV per GPa.", "A slope of under 1 eV in the volume is within the method's error, so even its sign is unsure."]}, "run_times": {"this_property": ["r²SCAN+rVV10 relaxation in a fixed cell, 7 runs (11 atoms, 144 k-points): from 6 s (1 step) to 21 s (4 steps) on 16 vCPUs (AMD EPYC), summing to 92 s.", "r²SCAN+rVV10 single point with band energies, 3 runs (11 atoms, 36 k-points): from 7 s (bands at 52 k-points) to 8 s (bands at 53 k-points) on 16 vCPUs (AMD EPYC), summing to 22 s.", "Together these used 30 vCPU-minutes."]}}